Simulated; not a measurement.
{"formula": "MoMnRh2", "space_group": "I4/mmm", "property": "optical response and colour of a metal", "method": {"name": "r²SCAN", "program": "dft", "known_error": "In our tests on 21 metals, its reflectance near 633 nm missed the measured one by 4 percentage points in the median, but by 19 to 28 in copper, TiN and AuAl₂, and in an earlier test by 38 in VN."}, "notes": ["The spectrum is that of independent particles, without local fields or spin–orbit coupling. The free electrons' damping isn't calculated, but taken as 0.1 eV. The transitions between bands are smeared by 0.1 eV, and their lifetimes, which would smooth peaks and dips, are left out.", "A reflectance is a flat surface's at normal incidence, and the colour is that of its mirror reflection in daylight. They and ε are means over polarisations. The film is free-standing and has that mean ε, and the sunlight is AM1.5G. The sphere is far smaller than the wavelength, and a value for a range is a mean over photon energy.", "These are the figures of the magnetic order that is given, and can change much with that order. The plasma energy and colour can be far off if the moments are false.", "The lowest plasmon is taken as the first energy at which ε₁ rises through zero with an ε₂ under 2, or under 5 if that zero is sharp. The strongest peak of energy loss can lie far higher. Over 8 eV ε₁ often grazes zero, so the plasmon can be many eV wide, and another zero could have counted. Its energy hasn't been tested against measurement.", "The remaining notes are on the crystal's structure and ground state.", "r²SCAN can give a metal moments that are too large, or that the real one lacks, and can choose the wrong order."], "values": {"unscreened_plasma_energy_of_free_electrons_eV": 4.62, "least_unscreened_plasma_energy_over_polarisations_eV": 3.89, "polarisation_of_plasmon_and_onset": "across c", "lowest_plasmon_eV": 9.64, "interband_onset_eV": null, "reflectance_percent": {"450 nm": 64, "550 nm": 62, "633 nm": 63, "650 nm": 62}, "permittivity_at_633_nm": {"ε1": 6.4, "ε2": 42}, "interband_ε2": {"0.5 eV": 58, "0.75 eV": 52, "1 eV": 54, "1.25 eV": 40, "1.5 eV": 39, "2 eV": 42, "3 eV": 32, "5 eV": 8.7}, "colour_CIELAB": {"L*": 83, "a*": 1, "b*": -1, "C*": 1}, "sunlight_absorbed_by_an_opaque_piece_percent": 35, "daylight_through_a_10_nm_film_percent": 10, "width_of_hyperbolic_range_eV": 0.0, "absorption_of_a_small_sphere_in_water_um2_per_um3": {"400 to 700 nm": 7.0, "700 to 1350 nm": 3.2}, "mean_interband_ε2_from_800_to_2500_nm": 47}, "structure": {"cell": {"a": 3.889, "c": 7.471}, "sites": [["Mo", "2a", 0, 0, 0], ["Mn", "2b", 0, 0, 0.5], ["Rh", "4d", 0, 0.5, 0.25]], "relaxed_in": "r²SCAN", "starting_structure": "a calculated one from the Alexandria database"}, "ground_state": {"method": "r²SCAN", "program": "dft", "energy_above_hull_meV_per_atom": 62, "magnetic_order": "antiferromagnetic"}, "notes_on_the_results": {"notes": ["The free electrons' plasma energy is 4.62 eV (4.9 across c and 3.9 along c). The plasmon is given for light polarised across c, where the crystal conducts best. That polarisation's ε₁ first rises through zero at 0.93 eV, but with an ε₂ of 43 that is too damped to count as a plasmon. The lowest zero that is sharp, or has little loss, is the plasmon at 9.64 eV.", "For light polarised across c, the ε₂ of the transitions between bands is already over 1 at 0.3 eV, the lowest energy that is looked at, so no onset is given. A clear window, in which it stays under 1 just above the plasmon, is looked for only where the plasmon lies under 5 eV.", "At 633 nm, depending on the polarisation, it reflects 64% across c and 59% along c, a contrast of 5 points.", "The absorption of a small sphere of it in water has no strong, clear peak between 0.5 and 5 eV, but rises to 49 μm² per μm³ by 5 eV. The sphere's plasmon needs ε₁ near −3.5 and a small ε₂.", "From 2.12 eV to 2.82 eV, ε₁ is negative for one polarisation and positive for another, and that is the widest of several such stretches. But to count as hyperbolic it has to be larger in size than ε₂ in both, and no such range is 0.05 eV wide. Within that stretch it comes nearest at 2.52 eV, where ε is −6.8 + 35i across c and 7.7 + 35i along c."]}, "run_times": {"this_property": ["r²SCAN single point with independent-particle optics (8 atoms, 810 k-points, 405-point k-mesh for the optics, 141 bands, k·p interpolation between the k-points, spin-polarised): 2.4 min on 4 vCPUs (AMD EPYC)."]}}